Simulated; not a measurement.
{"formula": "Co3NiSi4", "space_group": "R3", "property": "electric field gradients and quadrupole couplings", "method": {"name": "r²SCAN", "program": "our DFT code", "known_error": "In our tests on 74 crystals, 83 quadrupole couplings of various elements lay typically 10% from the measured ones, and within 25% four times in five, though small ones can be far off."}, "notes": ["The gradients are for atoms at rest. Vzz is the tensor's principal value of largest size. A coupling is the size of eQVzz/h, for the isotope's tabulated quadrupole moment Q (Stone, IAEA, INDC(NDS)-0833, 2021). A site's number counts its element's sites in the structure's order.", "The gradient at Ni is less sure than the known error says. In our repeats of gradients over 0.3 × 10²¹ V/m² that passed our other checks, our DFT code's and VASP's sizes differed by over a quarter at 17 of 48 sites of Ni and 12 of 44 of Ir, against 4% of all others.", "The remaining notes are on the crystal's structure and ground state.", "r²SCAN puts the magnetic metals Cr, Fe and Co too low in energy beside many of their compounds, so one that has been made can seem unstable, most of all where that element is among its competing phases."], "caution": "Some of these results are doubtful; see the notes after them.", "structure": {"cell": {"a": 6.212, "c": 7.64}, "sites": [["Co", "9b", 0.0281, 0.7613, 0], ["Ni", "3a", 0, 0, 0.5308], ["Si", "3a", 0, 0, 0.2251], ["Si", "9b", 0.1017, 0.3962, 0.4363]], "relaxed_in": "r²SCAN", "starting_structure": "a guess, made by putting other elements into another crystal's structure, and relaxing or resizing it with learned potentials"}, "values": {"sites": {"Co": {"Vzz_1e21_V_per_m2": -0.68, "asymmetry": 0.71, "Vzz_axis": "at right angles to c", "isotope": "59Co", "quadrupole_coupling_size_MHz": 6.89, "highest_NQR_line_MHz": 1.4}, "Ni": {"Vzz_1e21_V_per_m2": 0.71, "asymmetry": 0.0, "isotope": "61Ni", "quadrupole_coupling_size_MHz": 2.78, "highest_NQR_line_MHz": 1.39}, "Si1": {"Vzz_1e21_V_per_m2": -1.25, "asymmetry": 0.0}, "Si2": {"Vzz_1e21_V_per_m2": -2.58, "asymmetry": 0.52}}}, "ground_state": {"method": "r²SCAN", "program": "our DFT code", "energy_above_hull_meV_per_atom": 13, "magnetic_order": "none"}, "notes_on_the_results": {"notes": ["By Löwdin's projections, Co's d orbitals hold 8.11 electrons, and dxy + dx²−y² − (dxz + dyz)/2 − dz² is −0.03, with z along the axis of Vzz. These counts move charge from anions to cations, so they compare only between sites with like neighbours, and to about 0.03 electron. A positive imbalance makes Vzz more positive, but uneven p orbitals, which aren't counted, often outweigh it.", "At Ni, Si1 and Si2, a coarser mesh of k-points may change the gradient by up to a quarter, or by 0.04 × 10²¹ V/m² where it is small."]}, "run_times": {"this_property": ["Our DFT code, r²SCAN single point with electric field gradients, 2 runs (8 atoms): 20 s (2,000 k-points) and 42 s (4,394 k-points) on 16 vCPUs (AMD EPYC).", "Our DFT code, r²SCAN single point (8 atoms, 1,024 k-points): 43 s on 4 vCPUs (AMD EPYC).", "Together these used 19 vCPU-minutes."]}}